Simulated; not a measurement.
{"defect": "a vacancy of O", "place": "2.8 Å into the amorphous Al₂O₃ from interface 1, the upper As-terminated (001) face of In₀.₅Ga₀.₅As under Al₂O₃", "stack": "Al₂O₃ on As-terminated In₀.₅Ga₀.₅As(001)", "series": ["the O vacancy in a stack of Al₂O₃ on As-terminated In₀.₅Ga₀.₅As(001), by its depth at interface 1, the upper As-terminated (001) face of In₀.₅Ga₀.₅As under Al₂O₃"], "model": "The clean cell has 247 atoms and is 11.8 × 11.7 Å in the plane. It repeats 20 Å of In₀.₅Ga₀.₅As and 12 Å of amorphous Al₂O₃, with no vacuum. The cell is a periodic stack of 20 Å of In₀.₅Ga₀.₅As(001), at its own r²SCAN lattice in the plane, and 12 Å of amorphous Al₂O₃, of about 3.2 g/cm³. The alloy is ordered, with In and Ga in alternate planes that are normal to the interface. The channel's two faces have 13 As–Al and 4 As–H bonds, and 4 As–As between their own atoms. The film has just enough oxygen to close every shell. The learned potentials NEP89 and PET-MAD melted the film and cooled it over about 110 ps, with restraints that kept the faces' chosen bonds, the layers and a small dipole, and kept it from crystallising. It was chosen from several such quenches for a clean gap and a weak field in the channel, in r²SCAN. r²SCAN made and undid 12 defects in it, to let it settle, and relaxed its atoms and its period. A real interface has many local structures, and this is only one model. Its faces' As was allowed to bond to the film's metal but not to O, which sets a large dipole. Seven As atoms there are threefold. In HSE06 the film's bands, and probably its defects' levels with them, lie 1.7 eV lower against the channel than on a cation-terminated (001) face, and the barrier for electrons is 1.1 eV in place of 2.8. Measured barriers are nearer the latter.", "method": "Plane-wave PAW DFT in our DFT code, with waves that fade out about a cutoff of 510 eV and end at 561, the one k-point (¼, ¼, ¼) and 0.01 eV of Gaussian smearing. The meta-GGA r²SCAN and the screened hybrid HSE06 each relaxed all the atoms, at a fixed lattice. The learned potential PET-MAD, which knows no charge, relaxed 46 starts near this site and proposed 12 forms. Rough neutral single points, and then the relaxed states' orbitals, suggested which charges could be stable with the Fermi level between about -1.6 and 1.5 eV on HSE06's scale below. No charge past ±4 was tried, nor past ±2 in a cell that differs from the clean one only by an O atom or an added H. r²SCAN relaxed the likeliest forms, and some that were built by rule, with the charge +2 or 0. In each charge that it held, it also relaxed any new form among the lowest two that another learned potential found from those forms and 32 or more distortions. That search had two rounds, whose starts and forms are counted together, repeats included. The second had more and other distortions, and handed up to twice as many forms to r²SCAN. HSE06 relaxed the lowest of them and further starts, with the charge 0. Each charge's lowest state was then solved again, in every functional, with a free spin and a search for lower electronic states. A charge counts only if it stays at the defect. Its periodic images are removed by this study's own solution of Komsa and Pasquarello's model, with a Gaussian charge and a fitted dipole between layers of calculated permittivity, lined up at the far atoms. As a check, HSE06 relaxed each state again in a cell of twice the area, without that search. A layer's band edges are calculated apart, in the same functional on a k-mesh, and lined up by the potential at its inner atoms. They are the bulk material's, and lack a thin layer's confinement, though a monolayer's are those of the lone sheet. A crystal's have r²SCAN's shift from spin–orbit coupling, which nothing else has, and a glass's lie in the tails of its bands. No energy has vibrations or temperature.", "known_errors": "Against 10 measured levels of dangling bonds at Si and SiC under SiO₂, HSE06 was 0.58 eV off on average (28% of the gap). That failed our check, as it did no better between like cases than predicting no change. On Si its +1/0 levels were on average 0.31 eV too low (28%), and its 0/−1 levels 0.13 eV too high (12%). On SiC those of a C adatom over a second-layer C, which may not be the measured centre, were 2.01 eV too high (62%). Against 46 measured levels of main-group defects in bulk crystals, placed in the middle of such stacks' channels, HSE06 gave a value for 43, and was 0.13 eV off on average (7% of the gap). That missed our marks, but beat predicting no change between like cases. Against 24 measured levels of transition metals placed likewise, HSE06 was 0.18 eV off on average (13% of the gap). That passed our check. Against 9 measured levels in insulators, which are less surely assigned, HSE06 gave a value for 7, and was 0.54 eV off on average (8% of the insulator's calculated gap), mostly too low. That missed our marks, but beat predicting no change between like cases. Against 36 measured valence offsets at insulators, HSE06 was 0.73 eV off on average (36% of their size), mostly too low. That missed our marks, but beat predicting no change between like cases. HSE06's isotropic hyperfine couplings were a median of 22% from 9 measured ones. That missed our marks, but beat predicting no change between like cases. This stack's HSE06 barrier for holes from In₀.₅Ga₀.₅As into amorphous Al₂O₃, as a mean over its interfaces, is 1.17 eV (44%) over one laboratory's measurement. This stack's HSE06 barrier for electrons from the valence edge of In₀.₅Ga₀.₅As into amorphous Al₂O₃, as a mean over its interfaces, is 1.76 eV (52%) under the median of 2 laboratories' measurements. A 4×4 k-mesh moved r²SCAN's formation energies of seven defects by up to 0.03 eV (about 1%) in a stack on Si that is 12 Å wide, and a Si vacancy's by 0.18 eV (about 5%) in one of 11 Å. The search for forms had one round unless the method says two, and it can miss a lower one, above all in a glass. After one round, a harder search put some charge over 0.1 eV lower in r²SCAN in 18 of 70 random defects, by 0.55 eV on average (19% of those formation energies) and up to 1.3. After two, a third round did so in 8 of 50 others, by 0.47 eV on average (23% of those formation energies) and up to 1.0. A state with fewer than two unpaired electrons had our DFT code's light search for lower electronic states, and its standard one lowered none of 180 such states. In 139 defects, VASP's r²SCAN levels on the same structures differed by 0.02 eV on average (0.8% of the first layer's HSE06 gap).", "notes": ["No vacancy was annealed. An ionic glass can close up around an ionised one, so charge +2 may reach lower forms, which would raise its levels. In two bulk cells of amorphous IGZO, anneals gained 0.5 to 0.9 eV, though much of that may have been the glass's own ageing.", "Other charges were tried only in r²SCAN, which gave none that HSE06 took up. This cell can't show a shallow level.", "The defect may have further levels in its own layer's wider gap, since a charge whose orbital lies in the bands of In₀.₅Ga₀.₅As can't be kept on it here."], "conventions": "Edges, levels and orbitals count from each functional's own valence edge of In₀.₅Ga₀.₅As, where that layer comes nearest to the defect. A formation energy has the Fermi level there, and exchanges atoms with O₂ molecules. Atoms keep their numbers in the clean stack. The near atoms' places count from the defect's centre, with z across the layers. Each is at its periodic image nearest that, so a bond may cross the cell's edge. An IAO charge is an atom's charge in our DFT code's intrinsic atomic orbitals.", "the_site_in_the_clean_stack_in_HSE06": {"atoms": [{"atom": "O132", "bonds_angstrom": ["Al 1.788", "Al 1.797", "Al 1.810"], "bond_angles_degrees": [114.5, 116.9, 127.9], "iao_charge": -0.9}], "distances_between_its_neighbours_angstrom": [3.03, 3.07, 3.22]}, "band_edges_eV": {"HSE06": {"In₀.₅Ga₀.₅As": {"valence": 0.0, "conduction": 0.52}, "amorphous Al₂O₃": {"valence": -3.96, "conduction": 1.48}}, "HISS": {"In₀.₅Ga₀.₅As": {"valence": 0.0, "conduction": 0.84}, "amorphous Al₂O₃": {"valence": -4.57, "conduction": 1.94}}, "TASK": {"In₀.₅Ga₀.₅As": {"valence": 0.0, "conduction": 0.83}, "amorphous Al₂O₃": {"valence": -3.67, "conduction": 2.45}}, "r²SCAN": {"In₀.₅Ga₀.₅As": {"valence": 0.0, "conduction": 0.19}, "amorphous Al₂O₃": {"valence": -3.3, "conduction": 1.07}}, "G₀W₀ from HSE06, in the bulk crystal, on HSE06's scale, with no like correction to the defect's levels": {"known_error": "G₀W₀'s edges aren't shown to be better than the hybrids'. It has no vertex terms or vibrations, its gap of Si is 1.41 eV, or 26% over the 1.12 measured at room temperature, and a start from r²SCAN made seven crystals' gaps 6 to 15% narrower.", "In₀.₅Ga₀.₅As": {"valence": -0.53, "conduction": 0.14}}}, "lowest held charges as the Fermi level rises through the gap of In₀.₅Ga₀.₅As": {"HSE06": ["0"], "HISS": ["0"], "TASK": ["0"], "r²SCAN": ["0"]}, "charge_states": [{"charge": "0", "formation_energy_eV": {"HSE06": 6.23, "HISS": 6.71, "r²SCAN": 6.61}, "in_HSE06": {"net_spin_moment_mu_B": 0, "atoms": [{"atom": "Al158", "bonds_angstrom": {"O116": 1.833, "O219": 1.837, "O143": 1.874, "O139": 1.928, "O198": 1.966, "Al157": 2.826}, "iao_charge": 1.15, "iao_charge_in_the_clean_stack": 1.3}, {"atom": "Al114", "bonds_angstrom": {"O246": 1.777, "O191": 1.851, "As102": 2.478, "Al157": 2.661}, "bond_angles_degrees": [81.6, 85.4, 88.1, 122.7, 123.9, 139.1], "iao_charge": 0.83, "iao_charge_in_the_clean_stack": 1.11}, {"atom": "Al157", "bonds_angstrom": {"O125": 1.824, "O168": 1.842, "O154": 1.901, "Al114": 2.661, "Al158": 2.826}, "iao_charge": 0.86, "iao_charge_in_the_clean_stack": 1.31}, {"atom": "Al123", "bonds_angstrom": {"O212": 1.753, "O219": 1.765, "O226": 1.775, "O203": 1.811}, "bond_angles_degrees": [92.3, 102.1, 104.4, 113.6, 121.2, 121.9], "iao_charge": 1.35, "iao_charge_in_the_clean_stack": 1.33}, {"atom": "O204", "bonds_angstrom": {"Al213": 1.823, "Al138": 1.849, "Al109": 1.926}, "bond_angles_degrees": [96.1, 109.7, 141.1], "iao_charge": -0.89, "iao_charge_in_the_clean_stack": -0.89}, {"atom": "O137", "bonds_angstrom": {"Al178": 1.767, "Al192": 1.796, "Al138": 1.969}, "bond_angles_degrees": [91.8, 112.0, 154.2], "iao_charge": -0.91, "iao_charge_in_the_clean_stack": -0.89}, {"atom": "O139", "bonds_angstrom": {"Al189": 1.72, "Al223": 1.773, "Al158": 1.928}, "bond_angles_degrees": [89.8, 91.8, 140.0], "iao_charge": -0.92, "iao_charge_in_the_clean_stack": -0.89}, {"atom": "Al155", "bonds_angstrom": {"O243": 1.732, "O226": 1.749, "O174": 1.751, "O164": 1.805}, "bond_angles_degrees": [89.1, 103.3, 110.3, 111.7, 117.1, 120.7], "iao_charge": 1.39, "iao_charge_in_the_clean_stack": 1.34}], "distances_across_the_defect_angstrom": {"Al114–Al157": 2.66, "Al158–Al157": 2.83, "Al158–Al114": 3.49}, "new_bonds_angstrom": {"Al114–Al157": 2.66, "O137–Al138": 1.97, "O139–Al158": 1.93}, "broken_bonds_angstrom": {"Al123–O204": 2.47, "O137–Al157": 2.88, "O139–Al155": 3.21}, "largest_move_of_a_host_atom_angstrom": {"within 5 Å": 0.65, "beyond": 0.65}, "included_correction_for_periodic_images_eV": 0.0, "near_atoms_angstrom": {"Al157": [-0.47, 0.49, 0.95], "Al114": [-0.06, 0.63, -1.68], "Al158": [0.79, -1.99, 0.46], "O154": [-2.31, 0.06, 0.76], "O168": [0.42, 2.06, 1.33], "O198": [2.43, -1.03, -0.03], "O246": [-1.82, 0.86, -1.79], "O125": [-0.33, -0.03, 2.69], "O191": [0.09, 2.43, -1.29], "O116": [0.36, -2.62, -1.21], "O219": [-0.84, -2.55, 1.11], "Al213": [-2.47, -1.75, 0.92], "O143": [1.47, -1.83, 2.2], "Al210": [1.08, 3.14, 0.01], "Al180": [-3.18, 0.72, -0.7], "Al230": [3.34, 0.04, 1.04], "O148": [-2.61, -2.26, -0.83], "As102": [1.3, -0.49, -3.42], "Al192": [-0.08, 2.31, 3.06], "Al138": [-2.07, -0.07, 3.39], "O137": [-1.82, 1.86, 3.1], "O139": [1.76, -3.65, 0.58], "O204": [-2.6, -1.72, 2.74], "Al223": [1.73, -3.86, -1.18], "Al189": [2.75, -2.98, 1.81], "Al123": [-1.15, -3.7, 2.42], "O243": [0.33, 4.73, 0.35], "O164": [0.16, 4.11, 3.05], "Al178": [-3.54, 2.18, 3.33], "O203": [-0.77, -3.3, 4.15], "O212": [-2.8, -4.22, 2.16], "Al155": [0.85, 5.31, 1.9], "Al109": [-4.04, -2.99, 2.86], "O226": [-0.28, -5.24, 2.51], "O174": [2.51, 5.8, 2.15]}}, "change of HSE06's formation energy in a cell of twice the area, eV": 0.05, "higher_forms_without_the_electronic_search": {"r²SCAN": [{"eV_higher": 0.21, "net_spin_moment_mu_B": 0}]}}], "to_add_to_HSE06's_formation_energies_eV": {"with O from amorphous Al₂O₃ that is in equilibrium with the element Al": -5.0}, "charges_tried_and_not_held": {"r²SCAN": {"+2": "the charge or a change of bonds went elsewhere in the stack"}}, "agreement_of_the_functionals": {"formation_energies_of_one_sign": "1 of 1"}, "run_times": ["r²SCAN relaxation in our DFT code, 9 runs (246 to 247 atoms): 162 to 802 s each on 16 vCPUs (AMD EPYC, Intel Xeon).", "search of the defect's forms with the learned potential PET-MAD, 2 runs (246 atoms): 171 to 209 s each on 16 vCPUs (Intel Xeon).", "r²SCAN single point with a search for lower states in our DFT code, 2 runs (246 to 247 atoms): 108 to 416 s each on 32 vCPUs (AMD EPYC, Intel Xeon).", "r²SCAN rough single points on the proposed forms in our DFT code, 3 runs (246 atoms): 134 to 333 s each on 16 vCPUs (Intel Xeon).", "relaxations with a learned potential, and not DFT, 2 runs (246 atoms): 5 to 18 s each on one shared H100.", "HSE06 relaxation in our DFT code, 2 runs (246 to 247 atoms): 280 to 383 s each on 32 vCPUs (AMD EPYC).", "HSE06 single point with a search for lower states in our DFT code (247 atoms): 54 s on one H200.", "HSE06 single point with a search for lower states in our DFT code (246 atoms): 1,850 s on 60 vCPUs (Intel Xeon).", "HISS single point with a search for lower states in our DFT code (246 atoms): 85 s on one H100.", "HISS single point with a search for lower states in our DFT code (247 atoms): 81 s on one H200.", "TASK single point with a search for lower states in our DFT code (246 atoms): 21 s on one H100.", "TASK single point with a search for lower states in our DFT code (247 atoms): 102 s on 32 vCPUs (AMD EPYC).", "r²SCAN relaxation in our DFT code (247 atoms): 17 s on one H100.", "HSE06 relaxation in our DFT code (494 atoms): 60 s on one H200.", "HSE06 relaxation in our DFT code (493 atoms): 78 s on one H100."]}